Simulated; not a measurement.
{"formula": "LaMgSn6", "space_group": "P4/mmm", "property": "Mössbauer parameters", "of": {"nucleus": "119Sn"}, "method": {"name": "r²SCAN", "program": "dft", "known_error": "In our tests its isomer shifts missed 27 measured ones by 0.12 mm/s on average, and its splittings were typically a quarter off, and too large for tin(II)."}, "notes": ["The parameters are for atoms at rest. Velocities are for the γ ray of 23.87 keV. The splitting has the sign of eQVzz, for the excited level's tabulated quadrupole moment Q of −132 mb (Stone, IAEA, INDC(NDS)-0833, 2021). A site's number counts its element's sites in the structure's order.", "The isomer shift is against CaSnO₃ or SnO₂, from the density at the nucleus by a straight line that is fitted to the measured shifts of 27 sites. How well it ranks similar crystals hasn't been tested.", "Spin–orbit coupling is left out, which can move the gradients at and beside Sn. In our tests it moved some heavy elements' by next to nothing, and Bi's in Bi₂Se₃ by over half.", "The remaining notes are on the crystal's structure and ground state.", "r²SCAN puts grey tin, the reference for Sn, about 0.1 eV per atom too far below white tin, the metal (against the real difference in Mehl et al., arXiv:2010.07168). So a metal's formation energy can be about 0.1 eV too high for each Sn atom, as our fit to measured intermetallics also finds, with a wide scatter. That changes its energy above the hull only where elemental Sn is a competing phase."], "values": {"sites": {"Sn1": {"isomer_shift_mm_per_s": 2.68, "quadrupole_splitting_mm_per_s": 1.69, "Vzz_1e21_V_per_m2": -20.4, "asymmetry": 0.08, "Vzz_axis": "at right angles to c (towards a neighbouring La)"}, "Sn2": {"isomer_shift_mm_per_s": 2.5, "quadrupole_splitting_mm_per_s": -1.03, "Vzz_1e21_V_per_m2": 11.9, "asymmetry": 0.52, "Vzz_axis": "at right angles to c"}}, "mean_isomer_shift_mm_per_s": 2.56}, "structure": {"cell": {"a": 6.874, "c": 4.494}, "sites": [["La", "1a", 0, 0, 0], ["Mg", "1c", 0.5, 0.5, 0], ["Sn", "2f", 0, 0.5, 0], ["Sn", "4k", 0.2706, 0.2706, 0.5]], "relaxed_in": "r²SCAN", "starting_structure": "a calculated one from the Alexandria database"}, "ground_state": {"method": "r²SCAN", "program": "dft", "energy_above_hull_meV_per_atom": 71, "magnetic_order": "none"}, "notes_on_the_results": {"notes": ["By Löwdin's projections, Sn1's valence shell holds 1.62 s and 2.49 p electrons, of which the p orbital along the axis of Vzz holds 0.95 electrons, and the two across it 0.77 each on average; Sn2's valence shell holds 1.59 s and 2.68 p electrons, of which the p orbital along the axis of Vzz holds 0.75 electrons, and the two across it 0.97 each on average. These counts move charge from anions to cations, so they compare only between sites with like neighbours, and to about 0.03 electron. In our tests such counts followed large changes of a gradient, but not always those of about 10%. In a few test crystals an s electron was worth about +3.6 mm/s of shift, and a p electron −0.4."]}, "run_times": {"this_property": ["r²SCAN single point with electric field gradients (8 atoms, 1,944 k-points): 15 s on 16 vCPUs (AMD EPYC).", "r²SCAN single point with electric field gradients (8 atoms, 882 k-points): 24 s on 4 vCPUs (AMD EPYC).", "r²SCAN single point (8 atoms, 400 k-points): 17 s on 4 vCPUs (AMD EPYC).", "Together these used 6.7 vCPU-minutes."]}}